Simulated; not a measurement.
{"formula": "SiP2Se6", "space_group": "R3", "property": "Seebeck coefficient against doping and temperature", "of": {"carriers": "electrons"}, "method": {"name": "Boltzmann equation at a constant relaxation time, on HSE06's bands with spin–orbit coupling, as our own script fitted them to its levels and r²SCAN's", "program": "The DFT code and BoltzTraP2 26.3.1", "known_error": "In our only tests with gaps over 1 eV in r²SCAN, on three oxides and TiCoSb, whose gaps reach 2.2 eV, it fell short of all 14 measured coefficients, typically by a third."}, "notes": ["BoltzTraP2 interpolated the bands from 410 k-points that symmetry leaves distinct, and misses further points near the edges by about 1 meV.", "Each mass is that of one parabolic band with as many electrons and the same conductivity or Seebeck coefficient.", "The values without an axis are for grains of all orientations side by side.", "While one sign of carrier conducts, the coefficient depends on how the relaxation time changes with energy, and not on its length. The second set of values has scattering in proportion to the density of states, which in doped crystals missed measurements by more, nearly always falling short, and sometimes had the wrong sign.", "Doping only moves the Fermi level in the static crystal's bands, which is crude at 10²¹ per cm³. Phonon drag and polarons are left out, and whether the crystal can be so doped or so heated isn't calculated.", "The remaining notes are on the crystal's structure and ground state.", "The gap in r²SCAN+rVV10 is typically 20 to 30% too narrow, by our tests."], "values": {"net_doping_per_cm3": [1e+18, 1e+19, 1e+20, 1e+21], "seebeck_coefficient_microvolt_per_K": {"300 K": [-320, -142, -40, -68], "600 K": [-417, -228, -99, -96], "900 K": [-507, -316, -169, -111]}, "seebeck_coefficient_with_scattering_by_density_of_states_microvolt_per_K": {"300 K": [-267, -96, -4, 71], "600 K": [-354, -165, -20, 86], "900 K": [-420, -226, -60, 62]}, "seebeck_coefficient_by_axis_microvolt_per_K": {"a": {"300 K": [-319, -140, -38, -79], "600 K": [-415, -226, -100, -108], "900 K": [-508, -317, -175, -122]}, "c": {"300 K": [-324, -146, -45, -35], "600 K": [-423, -233, -97, -56], "900 K": [-504, -311, -155, -72]}}, "conductivity_over_relaxation_time_1e18_per_ohm_m_s": {"300 K": [0.1, 0.97, 6.9, 27], "600 K": [0.088, 0.85, 6.0, 24], "900 K": [0.064, 0.62, 4.6, 21]}, "conductivity_over_relaxation_time_by_axis_1e18_per_ohm_m_s": {"a": {"300 K": [0.11, 1.1, 7.3, 31], "600 K": [0.097, 0.92, 6.5, 28], "900 K": [0.07, 0.68, 5.0, 25]}, "c": {"300 K": [0.079, 0.77, 6.1, 19], "600 K": [0.071, 0.69, 5.2, 17], "900 K": [0.052, 0.51, 3.8, 14]}}, "fermi_level_above_the_conduction_band_bottom_eV": {"300 K": [-0.03, 0.05, 0.24, 0.46], "600 K": [-0.12, 0.01, 0.21, 0.43], "900 K": [-0.26, -0.07, 0.14, 0.39]}, "conductivity_mass_in_electron_masses": {"300 K": [0.28, 0.29, 0.41, 1.0], "600 K": [0.32, 0.33, 0.47, 1.2], "900 K": [0.44, 0.46, 0.61, 1.3]}, "seebeck_mass_in_electron_masses": {"300 K": [0.26, 0.26, 0.29, 2.3], "600 K": [0.28, 0.28, 0.38, 1.7], "900 K": [0.37, 0.38, 0.53, 1.4]}, "highest_power_factor_over_relaxation_time_1e10_W_per_m_K2_s": {"300 K": 13, "600 K": 22, "900 K": 26}, "doping_at_that_power_factor_per_cm3": {"300 K": 1e+21, "600 K": 1e+21, "900 K": 1e+21}, "seebeck_coefficient_at_that_power_factor_microvolt_per_K": {"300 K": -68, "600 K": -96, "900 K": -111}, "with_a_coefficient_of_at_least_100_microvolt_per_K": {"highest_power_factor_over_relaxation_time_1e10_W_per_m_K2_s": {"300 K": 1.9, "600 K": 21}, "doping_at_that_power_factor_per_cm3": {"300 K": 1e+19, "600 K": 8e+20}, "seebeck_coefficient_at_that_power_factor_microvolt_per_K": {"300 K": -139, "600 K": -100}}, "gap_of_these_bands_eV": 1.72}, "structure": {"cell": {"a": 6.192, "c": 19.781}, "sites": [["Si", "3a", 0, 0, 0], ["P", "3a", 0, 0, 0.2768], ["P", "3a", 0, 0, 0.3874], ["Se", "9b", 0.0062, 0.3055, 0.0821], ["Se", "9b", 0.0055, 0.703, 0.9169]], "relaxed_in": "r²SCAN+rVV10", "starting_structure": "a calculated one from the Alexandria database"}, "ground_state": {"method": "r²SCAN+rVV10", "program": "dft", "energy_above_hull_meV_per_atom": 12, "magnetic_order": "none"}, "notes_on_the_results": {"notes": ["The bands are r²SCAN's, corrected by a fit to HSE06's own levels at 35 k-points. Near the edges the fit misses a point that is left out of it by about 6 meV, on average.", "The bands have a gap of 1.72 eV, against a gap of 1.29 eV in r²SCAN with spin–orbit coupling.", "Within 0.3 eV of their bottom, the conduction bands have minima at Γ (one valley).", "The highest power factor is sought among the dopings of 10¹⁷ to 10²¹ per cm³ that give the coefficient the carriers' own sign, and leave the Fermi level within 0.5 eV of the gap. At 300, 600 and 900 K it is still rising at one of those limits. At 300 and 600 K its coefficient is under 100 μV/K in size, so the carriers' own conduction of heat would leave a poor thermoelectric."]}, "run_times": {"this_property": ["r²SCAN single point, 2 runs (9 atoms): 8 s (50 k-points) and 15 s (196 k-points) on 4 vCPUs (AMD EPYC).", "r²SCAN single point with band energies, 3 runs (9 atoms, 50 k-points): from 11 s (bands at 18 k-points) to 19 s (bands at 64 k-points) on 4 vCPUs (AMD EPYC), summing to 41 s.", "r²SCAN+SOC single point with band energies, 7 runs (9 atoms, 50 k-points): from 13 s (bands at 8 k-points) to 69 s (bands at 118 k-points) on 16 vCPUs (Intel Xeon), summing to 4.5 min.", "Gaussian-process model of a hybrid's correction to the bands, 3 runs: 3 to 4 s each on 4 vCPUs (AMD EPYC), summing to 10 s.", "HSE06+SOC single point with band energies, 2 runs (9 atoms, 25 k-points, light settings): 7.2 min (bands at 12 k-points) and 8.4 min (bands at 18 k-points) on 16 vCPUs (Intel Xeon).", "BoltzTraP2, band interpolation and Boltzmann transport (9 atoms, 16 bands, 410 irreducible k-points): 7 s on 4 vCPUs (AMD EPYC).", "BoltzTraP2, band interpolation and search for valleys (9 atoms, 16 bands, 410 irreducible k-points): 4 s on 4 vCPUs (AMD EPYC).", "Together these used 5.4 vCPU-hours."]}}